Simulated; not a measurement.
{"film": "amorphous InGaZnO₄", "guest": "Sc", "method": "Plane-wave PAW DFT in our DFT code, at Γ, in fixed periodic cells with one added atom of the guest. Many starts were proposed by a learned potential, and r²SCAN found every structure here, with a cutoff of 330 eV, coarse grids and a held total spin. Energies are single points at those structures, with a free spin and the program's search for lower electronic states, in r²SCAN, r²SCAN+rVV10 and PBEsol at 570 eV, and in HSE06 and DD-PBE0 at 510 eV. (The cutoffs are smooth, and the program's warnings quote their upper ends, 10% higher.) Another method may prefer another site, spin or path than r²SCAN's. DD-PBE0 is PBE0 with 1/ε∞ of exact exchange, here 0.25. A full shell with a wide gap was tested for a magnetic state only in r²SCAN. There is no spin–orbit coupling, and no thermal or zero-point term. A cell's highest filled and lowest empty Kohn–Sham levels are given where they lie at the guest, shifted for its images, which can put them outside the gap.", "cells": "The film is modelled by 6 periodic cells, with no surface, which were chosen from 8 for a low energy and a wide gap. First the learned potential PET-MAD-S 1.6 quenched them from the melt at a median rate of about 60 K/ps, with springs to keep hot anions from pairing. r²SCAN, in an earlier build of our DFT code, then aged each by keeping whichever of over 100 local disturbances lowered it, and r²SCAN+rVV10 relaxed it to zero stress. This record uses 3 of them.", "check_against_measurements": "We found no measured energy of solution or charge level to check these against. Ten ions' bonds in silica, two silicate glasses and As₂Se₃ were a mean of 3.7% from those in X-ray absorption, and mostly too long, which missed our mark of 3%. The measured ions have compensating charges nearby, which these lack, and six are in a glass of another composition.", "known_errors": "Cells scatter by a median 0.14 eV, and in 10 trials another seed's first search moved the stablest energy by a mean of 0.15 eV (each about 6% of a typical one), and at worst by 0.65 eV. In cells four times as large, 9 energies at charge +1 moved by a mean of 0.02 eV (about 1%), 16 at +2 by 0.10 eV (2%), and 10 at higher charges by 0.25 eV (5%), and at worst by 0.53 eV. About a tenth of charged sites have a potential that is centred away from the guest, and can be further off. VASP's r²SCAN, at the same structures, differed from 21 energies of solution by a mean of 0.04 eV (1.5%). A search twice as hard found a site over 0.1 eV lower for 16 of 81 charges, and ended that much higher for 3. Real films have rarer and deeper sites, and other defects, than a few small cells do, and their density may differ.", "film_alone": {"atoms_in_a_cell": {"Ga": 15, "In": 15, "O": 60, "Zn": 15}, "density_g_per_cm3": 6.12, "r²SCAN_permittivity_at_Γ_as_a_median_of_three_cells": {"static": 12.6, "optical": 3.97}, "gap_at_Γ_eV": {"r²SCAN": 1.51, "r²SCAN+rVV10": 1.47, "PBEsol": 0.96, "HSE06": 2.66, "DD-PBE0": 3.38}}, "definitions": "An energy of solution is that of moving one atom from its own crystal (hcp Sc, relaxed in each semilocal method on a dense mesh), or from the vacuum, to the lowest site found in a cell. Any electrons go to or from the middle of that method's gap. A real contact sets another Fermi level, and each eV higher adds the charge × 1 eV, so a negative energy needn't mean that the metal dissolves. A charge is the whole cell's, and needn't be the guest's oxidation state. Its images are corrected by Kumagai and Oba's scheme. Charges from 0 to +3 were tried. A learned potential relaxed over 100 starts in a cell, in its voids and its bonds, and at each charge r²SCAN relaxed the lowest few and some others. In cell 1 r²SCAN also started from low sites found there for Au, In and Ir. In cell 2 r²SCAN also started from low sites found there for Rh, Au and Ni. In cell 3 r²SCAN also started from low sites found there for Rh, Pt and Tl. The guest replaces no atom, so a slow reaction with the film could end lower. A charge has values only if r²SCAN leaves no loose electron, hole or spin in the film in at least half of the cells, though the film's own bonds may take up or give a pair of electrons. A level under 0 or over the gap lies in a band. Two of the film's atoms count as bonded up to 0.33 Å over their covalent radii's sum, unless both are Si, Ge, B or P and they share two or more N, O or C neighbours. A bond is listed as broken or made only if their distance also changes by over 0.5 Å, and a metal's contacts with metals, Si or Ge aren't listed.", "stablest_charge_at_mid-gap": {"r²SCAN": "+3", "r²SCAN+rVV10": "+3", "PBEsol": "+3", "HSE06": "+3", "DD-PBE0": "+3"}, "its_mean_energy_of_solution_eV": {"from_its_crystal": {"r²SCAN": -8.29, "r²SCAN+rVV10": -8.54, "PBEsol": -8.17}, "from_the_free_atom": {"r²SCAN": -12.3, "r²SCAN+rVV10": -12.74, "PBEsol": -12.71, "HSE06": -12.67, "DD-PBE0": -12.78}}, "references'_moments_μB": {"the_free_atom": 1.0, "an_atom_of_its_crystal": {"r²SCAN": 0.7, "r²SCAN+rVV10": 0.7, "PBEsol": 0.0}}, "methods_agree_on": {"the_sign_from_its_crystal": true, "the_sign_from_the_free_atom": true}, "by_charge": {"+3": {"mean_from_its_crystal_eV": {"r²SCAN": -8.29, "r²SCAN+rVV10": -8.54, "PBEsol": -8.17}, "mean_from_the_free_atom_eV": {"r²SCAN": -12.3, "r²SCAN+rVV10": -12.74, "PBEsol": -12.71, "HSE06": -12.67, "DD-PBE0": -12.78}, "r²SCAN_lowest_sites": {"cell 1": {"from_its_crystal_eV": -7.61, "charge_correction_in_that_eV": 1.14, "film's_bonds_changed": {"broken": {"Ga–O": 1, "In–O": 4}, "made": {"Ga–O": 1, "In–O": 3}}, "neighbours_Å": "O 1.99, O 2.10, O 2.14, O 2.19, O 2.19, O 2.22", "guest's_Bader_charge_e": 2.12, "cell's_moment_μB": 0, "atoms_within_3.6_Å_of_the_guest_xyz": "O -0.93 -0.69 -1.61; O -1.21 1.59 0.64; O 1.91 0.60 0.76; O -0.74 -1.39 1.52; O 0.57 1.67 -1.31; O 1.22 -1.80 -0.44; O 0.53 0.56 3.06; Ga -1.01 2.69 -1.33; Ga 0.64 -2.98 0.88; Zn 2.00 2.49 -0.10; Zn 1.31 0.78 -2.84; Zn 0.15 -2.27 -2.32; Ga -2.62 -0.12 -1.92; In 3.04 -1.11 0.40; In -0.21 2.38 2.30; Zn -2.63 -1.71 1.27; O -3.46 -0.39 -0.14; Ga -0.63 -1.04 3.36"}, "cell 2": {"from_its_crystal_eV": -9.0, "charge_correction_in_that_eV": 1.04, "film's_bonds_changed": {"broken": {"Ga–O": 6, "In–O": 9, "Zn–O": 8}, "made": {"Ga–O": 6, "In–O": 13, "Zn–O": 8}}, "neighbours_Å": "O 2.05, O 2.05, O 2.11, O 2.12, O 2.15, O 2.42", "guest's_Bader_charge_e": 2.12, "cell's_moment_μB": 0, "atoms_within_3.6_Å_of_the_guest_xyz": "O -0.46 1.70 -1.03; O 1.35 -1.35 -0.76; O 1.31 1.02 1.30; O -1.87 0.38 0.92; O -1.35 -1.06 -1.30; O 0.09 -1.64 1.78; Ga -2.59 -1.13 0.09; Zn 0.04 -2.35 -1.95; Zn 1.65 -2.48 0.87; O 2.25 1.84 -1.27; Ga -2.06 2.50 -0.36; In 1.21 -0.28 3.04; Ga 2.87 1.55 0.42; Zn -1.63 0.22 -2.86; Zn 0.38 2.78 1.86; Ga 0.81 2.98 -1.36; Ga -1.99 1.27 2.56; Zn 3.08 -0.88 -1.44; O -1.52 2.85 1.47"}, "cell 3": {"from_its_crystal_eV": -8.27, "charge_correction_in_that_eV": 1.0, "film's_bonds_changed": {"broken": {"Ga–O": 6, "In–O": 4, "Zn–O": 5}, "made": {"Ga–O": 2, "In–O": 5, "Zn–O": 6}}, "neighbours_Å": "O 2.05, O 2.08, O 2.11, O 2.12, O 2.12, O 2.41", "guest's_Bader_charge_e": 2.1, "cell's_moment_μB": 0, "atoms_within_3.6_Å_of_the_guest_xyz": "O -1.07 1.43 1.01; O 1.55 0.51 1.29; O -1.61 -0.86 -1.05; O 0.14 1.38 -1.60; O -0.36 -1.49 1.47; O 0.85 -1.92 -1.18; Zn -1.29 2.36 -0.64; Zn 0.60 2.25 1.79; In -0.94 -2.85 -0.17; In -0.82 -0.45 -3.01; In 1.35 -1.31 2.62; Ga 3.22 -0.07 0.72; Zn -2.11 -1.33 2.43; O 1.29 -0.23 -3.34"}}}}, "charges_with_no_value": {"0": "In r²SCAN an electron lies in the film, away from the guest, in most or all of the cells.", "+1": "In r²SCAN an electron lies in the film, away from the guest, in most or all of the cells.", "+2": "In r²SCAN an electron lies in the film, away from the guest, in most or all of the cells."}, "run_times": ["the guest's starting places, by geometry alone, 3 runs: 6 to 7 s each on 4 vCPUs (AMD EPYC, Intel Xeon).", "relaxations with a learned potential, and not DFT, 24 runs (106 atoms): 5 to 35 s each on one shared H100.", "relaxations at each charge, in r²SCAN at the searches' cutoff, in our DFT code, 3 runs (106 atoms): 43 to 49 s each on one H200.", "relaxations at each charge, in r²SCAN at the searches' cutoff, in our DFT code, 4 runs (106 atoms): 2 to 214 s each on 4 vCPUs (AMD EPYC 9755, Intel Xeon).", "single points in r²SCAN, then r²SCAN+rVV10, then PBEsol, with the search for lower states, in our DFT code, 6 runs (105 to 106 atoms): 70 to 232 s each on 8 vCPUs (AMD EPYC, AMD EPYC 9755, Intel Xeon).", "single points in HSE06, then DD-PBE0, with the search for lower states, in our DFT code, 3 runs (105 atoms): 19 to 26 s each on one H200.", "relaxations of the film with the guest taken out, in r²SCAN at the searches' cutoff, in our DFT code, 5 runs (105 atoms): 103 to 325 s each on 4 vCPUs (AMD EPYC 9755, Intel Xeon).", "single points in r²SCAN, with the search for lower states, in our DFT code, 5 runs (105 atoms): 51 to 129 s each on 8 vCPUs (AMD EPYC 9755, Intel Xeon).", "single points in HSE06, then DD-PBE0, with the search for lower states, in our DFT code (106 atoms): 148 s on 16 vCPUs (AMD EPYC).", "single points in HSE06, then DD-PBE0, with the search for lower states, in our DFT code, 2 runs (106 atoms): 16 to 30 s each on one H100.", "the free atom in r²SCAN, in our DFT code (1 atoms): 70 s on 8 vCPUs (AMD EPYC).", "the free atom in r²SCAN+rVV10, in our DFT code (1 atoms): 98 s on 8 vCPUs (AMD EPYC).", "the free atom in PBEsol, in our DFT code (1 atoms): 54 s on 8 vCPUs (AMD EPYC).", "the free atom in HSE06, in our DFT code (1 atoms): 101 s on 8 vCPUs (AMD EPYC).", "the free atom in DD-PBE0, in our DFT code (1 atoms): 221 s on 8 vCPUs (Intel Xeon).", "the guest's own crystal, relaxed in r²SCAN, in our DFT code (2 atoms): 36 s on 8 vCPUs (AMD EPYC).", "the guest's own crystal, relaxed in r²SCAN+rVV10, in our DFT code (2 atoms): 35 s on 8 vCPUs (AMD EPYC).", "the guest's own crystal, relaxed in PBEsol, in our DFT code (2 atoms): 18 s on 8 vCPUs (AMD EPYC)."]}